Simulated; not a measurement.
{"material": "amorphous SiO₂/largely crystalline HfO₂ with an oxide layer of P, at 10.9×10¹⁴ cations/cm²", "family": "thinner and thicker dipole layers between amorphous silica and largely crystalline hafnia", "design": {"dopant": "P", "codopant": null, "share": 50, "cations": 12}, "added_cations_1e14_per_cm2": {"P": 10.88}, "method": "Learned potentials made this structure. NEP89 quenched the two films, and PET-MAD relaxed them, and then, with every mass set to 25 u, melted the middle of the stack at 5000 K, held it at 3200 K for 4.5 ps, cooled it to 1400 K in 9 ps and then to 100 K, and relaxed it. r²SCAN at 500 eV (PAW, Γ point, dipole correction) then relaxed it for up to 12 steps, towards 0.12 eV/Å. Atoms tagged 0 stayed where the potentials put them, and those tagged 2 moved as one body. The undoped stacks' and crystalline oxides' values were calculated beforehand in the DFT code, with the same PAW files. A threshold shift is the vacuum step of a blank, which is the same stack with a layer of HfO₂, less this stack's. In trials with P alone, at eight cations a cell, no chain of bonds joined the silica to the hafnia in 3 of 16 cells. The shift of such a cell is that of two separate faces with the oxide between them, and not of a bonded gate stack. The blank's layer has as many cations as this one. What HSE06 adds to the blank is taken from a blank with eight. No cell was tested for whether bonds still join the silica to the hafnia.", "check_against_measurements": "At this dose the method failed its check. With La, Al and Y, mean shifts from the blank were 0.37 V off, where predicting no shift gives 0.29, though the three came out in the measured order. From the stack with no layer, which wasn't the check's zero, they were 0.20 V off. The measured values were interpolated or scaled from other doses, and the other elements and quantities are unchecked at this one. No measured shift was compared for P.", "limits": "There is no silicon channel, gate metal or fixed charge, and the layer was put at the interface by hand. The potentials have no explicit long-range electrostatics. PET-MAD's energies favour large dipoles more than r²SCAN's do, so it probably exaggerates differences between layers. The slab's free faces can set its gap. The melt's height is fixed by an assumed volume for each oxide, which the added thickness mostly repeats.", "note": "This is one small glass. Its step scatters from glass to glass by 0.6 to 1.2 V, depending on the layer, so only the mean of many is a prediction. A state's shares are as the DFT code divides it among the atoms, and another division would give other shares.", "zero_of_the_shifts": "The blank only adds HfO₂ to HfO₂, which should shift nothing, yet its vacuum step lies 0.41 ± 0.05 V from that of the stack with no layer, for an unknown cause. So the zero of these shifts is unsure by about that much, and those from the blank were mostly more negative than the measured ones.", "threshold_shift_of_all_cells_V": {"mean": -1.039, "standard_error": 0.156, "cells": 119, "mean_from_the_stack_with_no_layer": -0.634}, "r2SCAN": {"vacuum_step_hafnia_less_silica_eV": 2.79, "slab_gap_eV": 1.435, "highest_filled_state_shares": {"O": 0.96, "Si": 0.0, "Hf": 0.04, "P": 0.0}, "lowest_empty_state_shares": {"O": 0.74, "Si": 0.26, "Hf": 0.0, "P": 0.01}, "threshold_shift_V": -4.629, "largest_force_left_eV_per_angstrom": 0.072, "dopants": {"P": {"effective_coordination_number": 3.81, "oxygen_bond_angstrom": 1.529, "share_of_its_oxygens_on_Si": 0.15, "share_of_its_oxygens_on_Hf": 0.55}}, "Si_O_Si_bridges": 45, "oxygens_on_one_Si": 6, "O_O_bonds": 0}, "structure_from_the_learned_potentials": {"cell_angstrom": [10.5, 10.5, 32.0], "elements": "O O O O O Si Si O O O O O O O Si O O Si O O O Si Si Si Si O O Si O O O Si O Si O O O O O O O Si O O O Si O Si O O Si Si O O Si O Si O O Si Si O O O Si O Si O O Si O Si O O O O Hf Hf O Hf Hf O O O O O O O O Hf O O Hf Hf O Hf O Hf Hf O O O Hf O Hf Hf O Hf O Hf O O O O Hf O Hf Hf O Hf O Hf O Hf O O O O O O O O O O O O O O O Hf Hf Hf O O P P O O P O P O O O P O O O O P O O O O P O P P O P O O P O O O O O O O O P O O O O", "tags": "000100001100000111100001011101001111100100100110101111101101001110011110211212212211111222212122211111211222112122121222111211122212112221212112111111111111111111111111111111111111111111", "positions_angstrom": [[8.595, 2.858, 5.167], [7.49, 2.323, 7.478], [4.572, 2.184, 7.762], [4.8, 6.707, 11.413], [8.938, 7.068, 8.419], [7.246, 3.088, 6.069], [4.482, 1.883, 6.173], [7.182, 4.684, 6.351], [8.04, 3.195, 11.754], [4.79, 0.288, 9.439], [0.291, 10.341, 7.832], [3.583, 8.041, 5.716], [9.866, 8.601, 6.126], [5.073, 6.066, 6.28], [10.054, 2.414, 5.77], [10.322, 4.503, 11.48], [2.031, 6.126, 11.846], [4.719, 1.889, 9.349], [3.462, 2.261, 10.383], [5.875, 2.416, 5.489], [7.478, 7.368, 6.317], [3.532, 6.531, 6.32], [8.811, 2.454, 8.4], [5.68, 7.936, 10.85], [6.568, 6.095, 6.854], [8.984, 3.718, 9.327], [2.994, 9.326, 10.701], [3.186, 1.646, 11.846], [2.935, 6.519, 7.84], [3.397, 4.982, 9.995], [10.207, 0.818, 5.432], [3.209, 9.513, 6.303], [3.134, 2.723, 13.087], [9.946, 8.554, 11.541], [0.914, 8.826, 12.045], [1.832, 0.799, 11.928], [8.975, 1.14, 9.321], [2.65, 5.409, 5.506], [6.499, 6.269, 8.475], [5.98, 2.566, 10.158], [4.184, 0.282, 5.928], [2.167, 3.931, 6.047], [0.976, 5.768, 9.478], [8.343, 9.506, 7.944], [10.048, 2.59, 7.38], [7.742, 6.636, 9.455], [5.64, 3.01, 12.833], [9.527, 10.202, 8.842], [7.951, 5.516, 10.59], [0.786, 3.398, 5.344], [3.559, 5.704, 11.457], [2.193, 9.714, 12.058], [9.732, 9.392, 10.209], [4.954, 8.283, 9.455], [0.623, 5.855, 11.056], [2.064, 4.099, 7.681], [3.886, 9.455, 9.326], [4.351, 0.645, 12.363], [1.741, 9.798, 5.708], [8.856, 4.219, 10.833], [8.673, 8.107, 7.15], [3.147, 9.31, 7.906], [9.991, 6.98, 11.27], [5.672, 8.974, 12.076], [5.776, 10.436, 12.664], [3.262, 2.797, 5.642], [2.335, 5.307, 8.752], [7.236, 7.823, 10.447], [6.891, 0.856, 11.962], [6.667, 2.414, 11.638], [9.017, 8.899, 12.842], [0.245, 10.005, 6.242], [3.944, 2.614, 26.766], [2.668, 3.017, 22.398], [3.018, 2.318, 16.659], [1.503, 2.613, 26.826], [5.598, 0.905, 22.576], [2.652, 4.363, 26.401], [9.152, 7.862, 24.812], [8.304, 6.953, 18.623], [0.064, 6.112, 25.302], [9.193, 9.618, 26.762], [4.876, 3.625, 20.57], [4.387, 8.408, 20.336], [2.638, 8.68, 22.07], [5.183, 9.575, 23.218], [1.374, 9.062, 19.561], [9.192, 2.617, 26.765], [6.751, 2.615, 26.819], [2.651, 0.862, 26.4], [6.432, 0.865, 25.001], [4.848, 6.044, 23.124], [7.898, 4.364, 26.393], [4.219, 4.211, 22.353], [1.503, 9.611, 26.825], [0.066, 2.614, 25.296], [9.155, 0.871, 24.808], [9.352, 0.768, 22.616], [1.337, 2.282, 21.251], [7.501, 0.762, 22.195], [7.2, 5.387, 18.194], [6.224, 5.704, 20.64], [2.651, 7.861, 26.402], [1.943, 1.952, 19.375], [0.718, 8.692, 21.719], [5.314, 6.115, 25.292], [6.428, 4.365, 25.002], [7.899, 7.864, 26.394], [7.713, 5.649, 22.656], [6.358, 4.027, 19.349], [3.904, 0.865, 24.814], [6.544, 7.799, 21.936], [6.752, 6.115, 26.818], [3.945, 9.617, 26.772], [4.492, 7.874, 22.442], [3.903, 7.869, 24.815], [3.116, 10.092, 20.313], [7.901, 0.865, 26.392], [1.18, 0.864, 25.01], [0.067, 9.612, 25.295], [0.018, 6.074, 23.191], [9.452, 4.618, 22.686], [2.824, 5.641, 21.394], [5.314, 2.614, 25.293], [9.785, 1.85, 16.261], [9.637, 1.745, 20.737], [10.244, 2.608, 23.042], [1.178, 4.365, 25.015], [1.505, 6.112, 26.833], [3.947, 6.115, 26.769], [10.17, 9.539, 23.171], [6.752, 9.615, 26.82], [9.799, 8.408, 18.225], [3.873, 10.16, 18.508], [9.149, 4.37, 24.81], [3.901, 4.369, 24.812], [9.193, 6.114, 26.773], [5.403, 2.767, 23.196], [1.18, 7.859, 25.013], [0.973, 2.017, 17.642], [5.313, 9.616, 25.296], [4.964, 8.543, 18.39], [1.345, 0.337, 21.587], [6.43, 7.866, 25.003], [1.489, 5.589, 20.704], [10.437, 9.482, 19.079], [3.909, 7.117, 17.363], [8.45, 6.838, 20.609], [9.326, 9.153, 14.378], [1.167, 4.067, 17.108], [4.366, 3.576, 13.486], [7.566, 2.316, 19.184], [0.383, 8.78, 14.6], [5.231, 3.371, 17.467], [8.69, 1.433, 15.345], [7.966, 2.37, 14.493], [3.132, 6.212, 15.073], [7.553, 0.57, 16.214], [5.212, 1.449, 15.799], [8.916, 2.737, 19.788], [9.968, 3.002, 18.721], [2.466, 8.529, 15.958], [9.995, 5.719, 18.124], [9.715, 9.558, 20.459], [6.122, 0.162, 15.756], [0.693, 6.859, 20.773], [4.428, 2.687, 16.424], [0.9, 5.353, 17.835], [0.606, 4.384, 21.126], [7.205, 6.518, 21.491], [1.502, 6.561, 17.008], [5.566, 9.535, 16.506], [1.766, 9.497, 14.964], [8.456, 8.41, 15.267], [1.597, 0.327, 15.551], [9.296, 0.219, 14.436], [1.805, 5.32, 19.148], [0.063, 0.276, 18.291], [6.146, 10.344, 14.24], [4.09, 4.909, 12.826], [8.473, 3.956, 20.653], [2.852, 6.981, 16.276], [4.4, 0.812, 21.092], [4.495, 3.64, 15.012], [6.872, 8.266, 18.566], [2.661, 9.44, 13.648]]}, "structure_after_r2SCAN": {"cell_angstrom": [10.5, 10.5, 32.0], "elements": "O O O O O Si Si O O O O O O O Si O O Si O O O Si Si Si Si O O Si O O O Si O Si O O O O O O O Si O O O Si O Si O O Si Si O O Si O Si O O Si Si O O O Si O Si O O Si O Si O O O O Hf Hf O Hf Hf O O O O O O O O Hf O O Hf Hf O Hf O Hf Hf O O O Hf O Hf Hf O Hf O Hf O O O O Hf O Hf Hf O Hf O Hf O Hf O O O O O O O O O O O O O O O Hf Hf Hf O O P P O O P O P O O O P O O O O P O O O O P O P P O P O O P O O O O O O O O P O O O O", "tags": "000100001100000111100001011101001111100100100110101111101101001110011110211212212211111222212122211111211222112122121222111211122212112221212112111111111111111111111111111111111111111111", "positions_angstrom": [[8.595, 2.858, 5.167], [7.49, 2.323, 7.478], [4.572, 2.184, 7.762], [4.795, 6.726, 11.306], [8.938, 7.068, 8.419], [7.246, 3.088, 6.069], [4.482, 1.883, 6.173], [7.182, 4.684, 6.351], [8.054, 3.172, 11.683], [4.796, 0.309, 9.428], [0.291, 10.341, 7.832], [3.583, 8.041, 5.716], [9.866, 8.601, 6.126], [5.073, 6.066, 6.28], [10.054, 2.414, 5.77], [10.328, 4.509, 11.438], [2.017, 6.169, 11.776], [4.729, 1.91, 9.34], [3.445, 2.306, 10.298], [5.875, 2.416, 5.489], [7.478, 7.368, 6.317], [3.532, 6.531, 6.32], [8.811, 2.454, 8.4], [5.682, 7.957, 10.791], [6.568, 6.095, 6.854], [8.985, 3.741, 9.289], [2.996, 9.311, 10.66], [3.129, 1.685, 11.754], [2.935, 6.519, 7.84], [3.388, 4.988, 9.97], [10.207, 0.818, 5.432], [3.209, 9.513, 6.303], [3.077, 2.778, 12.971], [9.942, 8.548, 11.514], [0.922, 8.814, 11.97], [1.776, 0.831, 11.744], [8.984, 1.144, 9.312], [2.65, 5.409, 5.506], [6.499, 6.269, 8.475], [6.0, 2.619, 10.077], [4.184, 0.282, 5.928], [2.167, 3.931, 6.047], [0.956, 5.765, 9.433], [8.343, 9.506, 7.944], [10.048, 2.59, 7.38], [7.745, 6.638, 9.457], [5.562, 3.022, 12.667], [9.527, 10.202, 8.842], [7.94, 5.51, 10.577], [0.786, 3.398, 5.344], [3.544, 5.752, 11.416], [2.161, 9.76, 11.992], [9.74, 9.377, 10.172], [4.998, 8.321, 9.377], [0.612, 5.869, 11.017], [2.064, 4.099, 7.681], [3.904, 9.473, 9.316], [4.286, 0.671, 12.248], [1.741, 9.798, 5.708], [8.862, 4.224, 10.809], [8.673, 8.107, 7.15], [3.147, 9.31, 7.906], [9.972, 6.982, 11.206], [5.612, 9.0, 11.99], [5.722, 10.474, 12.539], [3.262, 2.797, 5.642], [2.335, 5.307, 8.752], [7.246, 7.836, 10.423], [6.83, 0.847, 11.772], [6.663, 2.427, 11.577], [8.973, 8.91, 12.747], [0.245, 10.005, 6.242], [3.844, 2.703, 26.291], [2.546, 3.071, 21.983], [2.947, 2.421, 16.433], [1.402, 2.702, 26.351], [5.437, 1.007, 22.118], [2.552, 4.452, 25.926], [9.052, 7.951, 24.337], [8.253, 7.073, 18.274], [-0.037, 6.201, 24.827], [9.092, 9.707, 26.287], [4.887, 3.821, 20.214], [4.317, 8.441, 20.006], [2.486, 8.693, 21.62], [5.033, 9.688, 22.75], [1.301, 9.166, 19.044], [9.092, 2.706, 26.29], [6.65, 2.704, 26.344], [2.551, 0.952, 25.925], [6.332, 0.954, 24.526], [4.78, 6.112, 22.652], [7.798, 4.453, 25.918], [4.081, 4.298, 21.979], [1.402, 9.7, 26.35], [-0.035, 2.703, 24.821], [9.054, 0.96, 24.333], [9.166, 0.855, 22.199], [1.197, 2.336, 20.888], [7.337, 0.86, 21.71], [7.153, 5.535, 17.737], [6.21, 5.992, 20.104], [2.551, 7.95, 25.927], [1.79, 2.107, 18.971], [0.562, 8.718, 21.268], [5.213, 6.204, 24.817], [6.327, 4.454, 24.527], [7.798, 7.953, 25.919], [7.587, 5.715, 22.196], [6.366, 4.206, 19.017], [3.804, 0.954, 24.339], [6.477, 7.94, 21.596], [6.651, 6.204, 26.342], [3.844, 9.706, 26.296], [4.373, 7.954, 22.08], [3.803, 7.958, 24.34], [3.015, 10.112, 19.948], [7.801, 0.954, 25.916], [1.08, 0.953, 24.535], [-0.033, 9.701, 24.82], [-0.088, 6.196, 22.674], [9.344, 4.729, 22.227], [2.718, 5.673, 20.913], [5.214, 2.703, 24.818], [9.604, 2.108, 15.872], [9.495, 1.802, 20.29], [10.14, 2.685, 22.555], [1.078, 4.454, 24.54], [1.404, 6.201, 26.358], [3.847, 6.204, 26.294], [10.045, 9.642, 22.679], [6.652, 9.704, 26.345], [9.738, 8.493, 17.711], [3.85, 10.141, 18.142], [9.049, 4.46, 24.334], [3.8, 4.458, 24.337], [9.092, 6.203, 26.298], [5.3, 2.862, 22.737], [1.08, 7.948, 24.538], [0.856, 2.125, 17.283], [5.213, 9.705, 24.821], [4.934, 8.532, 18.127], [1.263, 0.368, 21.086], [6.329, 7.955, 24.528], [1.394, 5.634, 20.212], [10.358, 9.559, 18.594], [3.846, 7.15, 17.011], [8.448, 7.008, 20.275], [9.225, 9.248, 14.287], [1.036, 4.154, 16.587], [4.33, 3.608, 13.372], [7.462, 2.393, 18.718], [0.289, 8.952, 14.5], [5.202, 3.412, 17.266], [8.493, 1.55, 15.092], [7.671, 2.351, 14.182], [3.095, 6.714, 14.58], [7.458, 0.686, 16.053], [5.083, 1.443, 15.647], [8.796, 2.794, 19.346], [9.849, 3.125, 18.301], [2.342, 8.769, 15.895], [9.926, 5.83, 17.666], [9.623, 9.603, 19.957], [6.048, 0.205, 15.601], [0.636, 6.926, 20.202], [4.371, 2.716, 16.283], [0.811, 5.418, 17.363], [0.489, 4.452, 20.64], [7.146, 6.694, 21.093], [1.447, 6.605, 16.508], [5.53, 9.505, 16.236], [1.651, 9.698, 14.886], [8.346, 8.491, 15.15], [1.441, 0.565, 15.364], [9.134, 0.301, 14.233], [1.73, 5.333, 18.651], [-0.072, 0.367, 17.81], [6.119, 10.434, 14.074], [4.085, 4.951, 12.736], [8.332, 4.034, 20.198], [2.792, 7.182, 15.931], [4.232, 0.942, 20.633], [4.491, 3.696, 14.866], [6.862, 8.42, 18.26], [2.576, 9.622, 13.586]]}, "run_times": ["melt and quench of 2 cells with the learned potential PET-MAD, 64 runs (186 atoms): 3,452 to 8,199 s each on 4 vCPUs (AMD EPYC, Intel Xeon).", "r²SCAN relaxation, 126 runs (186 atoms): 158 to 898 s each on 16 vCPUs (AMD EPYC, Intel Xeon).", "HSE06 single point, 4 runs (186 atoms): 742 to 1,096 s each on 16 vCPUs (AMD EPYC)."]}